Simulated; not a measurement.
{"formula": "La3Ni2Zn7", "space_group": "R-3m", "property": "relaxed structure and formation energy", "method": {"name": "r²SCAN", "program": "dft", "known_error": "On alloys and other crystals with few anions or none in our tests, it missed measured formation enthalpies by 0.05 eV per atom and volumes by 1.5% on average. Its competing phases and elements may have used any of our builds. Put on one zero, their energies agreed within 0.13 meV per atom in nine of ten, but about one magnetic run in fifty ended in another state."}, "notes": ["A learned potential took the relaxation's first steps, and DFT finished it. No distortion of lower symmetry was looked for, except any that an order of spins or orbitals brings, so the crystal may be unstable against one.", "The hull is built from a list of measured and predicted phases of these elements, in the same method. Most of those were relaxed by a learned potential and then loosely by DFT, which in a few left the potential's cell as it was.", "In our tests the cohesive energies of 22 transition metals missed by 0.4 eV per atom on average, and a compound carries its elements' errors in proportion.", "The states at the Fermi level are averaged over about 0.1 eV.", "A label such as La1 counts that element's sites, in the structure's order.", "The formation energy is relative to double hcp La, ferromagnetic fcc Ni and hcp Zn.", "Our list of phases has no other structure of this formula, so none was compared."], "values": {"formation_energy_eV_per_atom": -0.322, "energy_above_hull_meV_per_atom": 76, "cohesive_energy_eV_per_atom": 2.94, "band_gap_eV": 0.0, "states_at_fermi_level_per_eV_per_atom": 0.46, "unenhanced_sommerfeld_coefficient_mJ_per_K2_per_mol_of_atoms": 1.08, "density_g_per_cm3": 7.4, "volume_Å3_per_atom": 18.55, "magnetic_order": "none", "dimensions_of_bonding": 3, "is_polar": false, "nearest_neighbours_Å": {"Ni–Zn": 2.43, "Zn–Zn": 2.62, "La–Zn": 3.1, "La–Ni": 3.22}, "neighbours": {"La1": "6 Ni at 3.22 Å, 12 Zn at 3.35 Å and 2 La at 3.82 Å", "La2": "12 Zn (3 at 3.10, 3 at 3.23 and 6 at 3.42 Å) and 4 La (3 at 3.28 and 1 at 3.82 Å)", "Ni": "6 Zn (3 at 2.43 and 3 at 2.49 Å), 3 La at 3.22 Å and 3 Ni at 3.23 Å", "Zn1": "6 Zn at 2.74 Å and 6 La at 3.23 Å [distorted icosahedron]", "Zn2": "2 Ni at 2.43 and 2.49 Å, 5 Zn (2 at 2.62, 1 at 2.74 and 2 at 2.95 Å) and 5 La (1 at 3.10, 2 at 3.35 and 2 at 3.42 Å)"}, "lowest_mixture_of_other_formulas": [{"formula": "LaNiZn2", "space_group": "Cmcm", "share_of_atoms": 0.667, "formation_energy_eV_per_atom": -0.406, "structure_is_by_analogy": true}, {"formula": "LaZn4", "space_group": "Cmcm", "share_of_atoms": 0.208, "formation_energy_eV_per_atom": -0.372, "structure_is_from": "the Materials Project"}, {"formula": "LaZn2", "space_group": "Imma", "share_of_atoms": 0.125, "formation_energy_eV_per_atom": -0.4, "structure_is_from": "the Materials Project"}], "energy_above_that_mixture_meV_per_atom": 76}, "structure": {"cell": {"a": 5.575, "c": 24.807}, "sites": [["La", "3a", 0, 0, 0], ["La", "6c", 0, 0, 0.1542], ["Ni", "6c", 0, 0, 0.3284], ["Zn", "3b", 0, 0, 0.5], ["Zn", "18h", 0.1569, 0.8431, 0.408]], "relaxed_in": "r²SCAN", "before_relaxation": {"source": "a calculated one from the Alexandria database", "space_group": "R-3m", "cell": {"a": 5.582, "c": 25.381}, "sites": [["La", "3a", 0, 0, 0], ["La", "6c", 0, 0, 0.1535], ["Ni", "6c", 0, 0, 0.3302], ["Zn", "3b", 0, 0, 0.5], ["Zn", "18h", 0.16, 0.84, 0.4086]]}}, "notes_on_the_results": {"notes": ["No lower state came from starting with parallel or opposed spins. The first, coarse run had moments, which died in the relaxation."]}, "run_times": {"relaxation_and_ground_state": ["The learned potential PET-OMat, first guess at the structure, which DFT may not use (12 atoms): 11 s on 4 vCPUs (AMD EPYC).", "r²SCAN single point, 8 runs (12 atoms): from 8 s (196 k-points, light settings) to 35 s (196 k-points, spin-polarised, light settings) on 4 vCPUs (AMD EPYC), summing to 2.5 min.", "r²SCAN single point, 3 runs (24 atoms, spin-polarised, light settings): from 15 s (98 k-points) to 23 s (100 k-points) on 16 vCPUs (AMD EPYC), summing to 60 s.", "r²SCAN relaxation, 2 runs (12 atoms, 196 k-points, spin-polarised, 7 steps): 23 to 30 s each on 16 vCPUs.", "r²SCAN single point with band energies (12 atoms, 196 k-points, bands at 150 k-points): 14 s on 16 vCPUs (AMD EPYC).", "Together these used 44 vCPU-minutes."]}}